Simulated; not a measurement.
{"material": "amorphous Si₀.₈Nb₀.₂O₁.₈N₀.₂ on GaN", "family": "amorphous insulators on GaN and silicon carbide", "design": {"channel": "GaN", "host": "Si", "guest": "Nb", "share": 0.2, "nitrogen": 0.1}, "what": "one cell of amorphous Si₀.₈Nb₀.₂O₁.₈N₀.₂", "formula": "Nb8N8O72Si32", "method": "Quenched from the melt with the learned potential PET-MAD, which also gave the vibrations, and relaxed with its cell in r²SCAN (our DFT code). The gap with vibrations is from one snapshot, so its difference from the gap at rest is noisy. A gap is at Γ. It passes over one filled level for every 20 anions, and up to as many empty ones that are spread over fewer than ten atoms. The optical permittivity is from r²SCAN in VASP.", "check_against_measurements": {"summary": "Barriers for holes were compared with 18 photoemission values from three groups, mostly of simple oxides on GaN. A change of insulator within one group's values was 0.63 eV off, against 1.03 eV for predicting no change, but among the metal oxides alone it was hardly better than predicting no change. Barriers for electrons failed the same check (1.6 eV off, no better than no change), and oxynitrides, the interface's own dipole and the other properties are unchecked.", "properties": {"barrier for holes": {"bar": "missed, with an error in a change of 0.63 eV, where 0.5 was allowed and predicting no change gives 1.03", "least_change_taken_as_resolved": "0.65 eV"}}, "failed": {"barrier for electrons": "an error in a change of 1.63 eV, against a bar of 0.50 and 1.60 for predicting no change"}}, "known_limit": "Against 12 measured cases on GaN and SiC, ten of this method's conduction edges were within about 0.8 eV, as often high as low. MgO's was about 3 eV too low, and that of an oxide of Al and Ti 1.5 eV too high. So a change in the barrier for electrons between insulators was no better than predicting none.", "caveats": ["By our own rule, a cell is partly crystallised if its cations' strongest Bragg peak is over half a perfect crystal's. Glassy ones have 0.15 to 0.4 of it, and some lie between.", "The hybrid's gaps of these glasses can miss those of real films by about 2 eV either way. Silica's is 9.9 eV against a measured 8.9 (Afanas'ev and Stesmans, 2000), and MgO's barriers on GaN are 2.3 eV for holes and 0.1 for electrons, against a measured 1.2 and 2.8 (Supardan and colleagues, 2019)."], "quench_ps": 13.8, "partly_crystallised": false, "density_g_cm3": 2.721, "optical_permittivity_zz": 2.702, "gap_ev": {"r2scan": 3.676, "hse06": 4.627, "dielectric_dependent_pbe0": 6.43, "dielectric_dependent_pbe0_with_vibrations": 6.153}, "cations": {"Nb": {"anions_around": 5.0, "median_bond_angstrom": 1.942}, "Si": {"anions_around": 4.0, "median_bond_angstrom": 1.631}}, "largest_force_left_ev_angstrom": 0.034, "structure_from_learned_potential": {"lattice_angstrom": [[12.162, 0.0, 0.0], [0.0, 12.162, 0.0], [0.0, 0.0, 12.162]], "sites_fractional": [["N", 0.7514, 0.3323, 0.6821], ["O", 0.5737, 0.5509, 0.2295], ["N", 0.9289, 0.4234, 0.7797], ["O", 0.1296, 0.9175, 0.8029], ["O", 0.1699, 0.6673, 0.1994], ["O", 0.7241, 0.529, 0.7837], ["O", 0.1251, 0.8855, 0.3959], ["Si", 0.2808, 0.7289, 0.1659], ["O", 0.9599, 0.805, 0.0079], ["O", 0.0023, 0.0726, 0.4156], ["O", 0.7361, 0.6218, 0.1125], ["N", 0.6892, 0.0863, 0.1716], ["O", 0.3289, 0.9452, 0.3967], ["O", 0.3541, 0.9379, 0.8778], ["Si", 0.4189, 0.0113, 0.6596], ["O", 0.2881, 0.991, 0.6782], ["Si", 0.2264, 0.9261, 0.3171], ["Si", 0.2599, 0.9149, 0.7853], ["O", 0.3047, 0.7299, 0.0335], ["O", 0.4465, 0.0539, 0.5383], ["O", 0.2206, 0.2839, 0.5946], ["Si", 0.4979, 0.6373, 0.1611], ["Si", 0.4172, 0.1628, 0.029], ["Si", 0.8116, 0.9316, 0.5433], ["Si", 0.6494, 0.2942, 0.7727], ["O", 0.0883, 0.7137, 0.856], ["Si", 0.558, 0.0916, 0.8359], ["O", 0.9562, 0.6241, 0.2233], ["O", 0.5097, 0.0509, 0.337], ["Nb", 0.9037, 0.3921, 0.6162], ["Si", 0.2466, 0.7199, 0.6499], ["Si", 0.8614, 0.9263, 0.7584], ["O", 0.1842, 0.039, 0.2644], ["O", 0.048, 0.2998, 0.3545], ["O", 0.7989, 0.0644, 0.5145], ["O", 0.2124, 0.251, 0.1767], ["Nb", 0.8389, 0.1303, 0.1612], ["O", 0.7446, 0.8312, 0.0412], ["O", 0.7497, 0.8591, 0.4521], ["N", 0.4814, 0.8855, 0.6982], ["Si", 0.7399, 0.3505, 0.008], ["O", 0.8051, 0.2425, 0.0585], ["Nb", 0.1317, 0.1968, 0.0347], ["N", 0.8994, 0.2422, 0.5525], ["O", 0.9436, 0.8262, 0.7414], ["Nb", 0.54, 0.1009, 0.194], ["O", 0.4445, 0.0387, 0.0878], ["O", 0.9821, 0.4986, 0.3979], ["O", 0.5662, 0.7511, 0.1405], ["Si", 0.8889, 0.1477, 0.4464], ["Si", 0.3928, 0.6652, 0.9548], ["O", 0.9068, 0.0433, 0.713], ["Si", 0.0881, 0.4267, 0.3506], ["Nb", 0.1383, 0.187, 0.2853], ["O", 0.3338, 0.5797, 0.8717], ["O", 0.5305, 0.3168, 0.7138], ["O", 0.8233, 0.5192, 0.5626], ["O", 0.4615, 0.1009, 0.7447], ["Si", 0.472, 0.8781, 0.8435], ["O", 0.266, 0.8497, 0.217], ["O", 0.0207, 0.1716, 0.1642], ["Si", 0.0704, 0.5877, 0.1648], ["Si", 0.2721, 0.322, 0.4776], ["O", 0.7422, 0.7905, 0.25], ["O", 0.7855, 0.5035, 0.2875], ["N", 0.6711, 0.1499, 0.773], ["O", 0.8291, 0.4374, 0.9663], ["Si", 0.8933, 0.5735, 0.3287], ["Nb", 0.8148, 0.1713, 0.698], ["O", 0.6584, 0.3312, 0.9024], ["O", 0.8553, 0.6806, 0.3984], ["O", 0.0447, 0.3054, 0.9582], ["O", 0.3848, 0.6667, 0.224], ["O", 0.2955, 0.1929, 0.9936], ["Si", 0.1461, 0.3467, 0.6825], ["O", 0.412, 0.4866, 0.6947], ["O", 0.8279, 0.9388, 0.8845], ["Nb", 0.6899, 0.5389, 0.636], ["O", 0.4676, 0.5917, 0.0383], ["Si", 0.6994, 0.7493, 0.1322], ["O", 0.4744, 0.7542, 0.8923], ["O", 0.5692, 0.9642, 0.879], ["Si", 0.8585, 0.8912, 0.006], ["O", 0.9219, 0.8834, 0.3229], ["O", 0.9433, 0.9036, 0.5304], ["O", 0.5788, 0.4582, 0.5656], ["O", 0.3453, 0.7317, 0.5605], ["O", 0.1055, 0.0704, 0.9813], ["Si", 0.4736, 0.3952, 0.6206], ["O", 0.4769, 0.2318, 0.134], ["O", 0.6244, 0.6754, 0.6114], ["Si", 0.8467, 0.5137, 0.8562], ["O", 0.399, 0.352, 0.5184], ["Si", 0.9906, 0.6852, 0.9464], ["O", 0.8825, 0.218, 0.8315], ["O", 0.0521, 0.6008, 0.0349], ["N", 0.8831, 0.6378, 0.8825], ["O", 0.0591, 0.4186, 0.6084], ["O", 0.8804, 0.9985, 0.0867], ["O", 0.2573, 0.221, 0.3934], ["O", 0.1023, 0.4699, 0.2232], ["Si", 0.071, 0.8032, 0.7599], ["Si", 0.8193, 0.8014, 0.354], ["Si", 0.3001, 0.5172, 0.7601], ["Si", 0.9828, 0.307, 0.8403], ["O", 0.5107, 0.1686, 0.9334], ["Nb", 0.4977, 0.7754, 0.5834], ["O", 0.2221, 0.4107, 0.7732], ["N", 0.5195, 0.8592, 0.466], ["O", 0.0742, 0.2604, 0.7527], ["O", 0.1231, 0.7693, 0.6388], ["O", 0.8448, 0.1707, 0.321], ["O", 0.2044, 0.4276, 0.4215], ["Si", 0.6971, 0.517, 0.1866], ["Si", 0.0044, 0.9352, 0.4157], ["O", 0.2312, 0.5924, 0.6764], ["O", 0.2892, 0.785, 0.7592], ["Si", 0.452, 0.9761, 0.4301], ["O", 0.7641, 0.9042, 0.6651], ["O", 0.6817, 0.406, 0.1149]]}, "structure_after_r2scan": {"lattice_angstrom": [[12.222, 0.428, -0.215], [0.428, 12.319, -0.076], [-0.215, -0.076, 11.798]], "sites_fractional": [["N", 0.7198, 0.3398, 0.6896], ["O", 0.5974, 0.5763, 0.2459], ["N", 0.9302, 0.4379, 0.7629], ["O", 0.1375, 0.922, 0.82], ["O", 0.2067, 0.605, 0.1763], ["O", 0.7194, 0.5398, 0.7735], ["O", 0.1342, 0.8888, 0.4162], ["Si", 0.279, 0.7066, 0.1565], ["O", 0.9424, 0.806, 0.0228], ["O", 0.0028, 0.0775, 0.4238], ["O", 0.7394, 0.6408, 0.1068], ["N", 0.685, 0.1047, 0.1715], ["O", 0.3332, 0.9194, 0.3349], ["O", 0.3652, 0.9388, 0.8771], ["Si", 0.4123, 0.9933, 0.6434], ["O", 0.2841, 0.9872, 0.6778], ["Si", 0.2075, 0.9044, 0.3032], ["Si", 0.2641, 0.9149, 0.7892], ["O", 0.3104, 0.7199, 0.0234], ["O", 0.4173, 0.0176, 0.5113], ["O", 0.2374, 0.2676, 0.6046], ["Si", 0.5111, 0.6568, 0.1728], ["Si", 0.4096, 0.1532, 0.0151], ["Si", 0.8151, 0.9551, 0.5533], ["Si", 0.6272, 0.2952, 0.7828], ["O", 0.0829, 0.724, 0.877], ["Si", 0.5591, 0.0878, 0.8188], ["O", 0.9974, 0.6381, 0.2564], ["O", 0.5179, 0.0136, 0.3239], ["Nb", 0.9385, 0.4087, 0.601], ["Si", 0.2365, 0.7207, 0.6582], ["Si", 0.8537, 0.9506, 0.7754], ["O", 0.1501, 0.015, 0.2516], ["O", 0.0433, 0.2897, 0.3616], ["O", 0.8027, 0.0874, 0.5213], ["O", 0.2127, 0.2198, 0.1822], ["Nb", 0.8312, 0.1429, 0.1646], ["O", 0.7316, 0.856, 0.054], ["O", 0.7575, 0.8821, 0.4576], ["N", 0.4768, 0.8685, 0.6881], ["Si", 0.7395, 0.3652, 0.0055], ["O", 0.8024, 0.253, 0.055], ["Nb", 0.1248, 0.2025, 0.0314], ["N", 0.9035, 0.2589, 0.5598], ["O", 0.9428, 0.8514, 0.7663], ["Nb", 0.5367, 0.093, 0.191], ["O", 0.4549, 0.0312, 0.0712], ["O", 0.9928, 0.4931, 0.4167], ["O", 0.5679, 0.7713, 0.155], ["Si", 0.8919, 0.1617, 0.4532], ["Si", 0.4128, 0.665, 0.9504], ["O", 0.8948, 0.0631, 0.7319], ["Si", 0.0878, 0.4092, 0.3536], ["Nb", 0.1271, 0.1665, 0.2855], ["O", 0.3749, 0.5728, 0.8596], ["O", 0.5069, 0.3191, 0.7197], ["O", 0.8165, 0.5046, 0.5499], ["O", 0.4735, 0.0871, 0.71], ["Si", 0.4819, 0.8748, 0.8372], ["O", 0.2071, 0.8097, 0.2077], ["O", 0.0129, 0.1822, 0.1613], ["Si", 0.0811, 0.5735, 0.1695], ["Si", 0.2748, 0.2914, 0.4766], ["O", 0.7564, 0.7921, 0.2599], ["O", 0.8146, 0.528, 0.2847], ["N", 0.669, 0.1577, 0.7796], ["O", 0.8252, 0.4396, 0.9488], ["Si", 0.9163, 0.5883, 0.3447], ["Nb", 0.8115, 0.1996, 0.6995], ["O", 0.6409, 0.344, 0.9125], ["O", 0.8745, 0.6929, 0.4203], ["O", 0.0468, 0.3298, 0.9636], ["O", 0.394, 0.6827, 0.2292], ["O", 0.2831, 0.1804, 0.9824], ["Si", 0.1703, 0.3444, 0.6913], ["O", 0.3968, 0.4869, 0.651], ["O", 0.8148, 0.9607, 0.9023], ["Nb", 0.683, 0.5021, 0.6244], ["O", 0.4916, 0.6029, 0.0469], ["Si", 0.6994, 0.766, 0.1395], ["O", 0.4877, 0.7549, 0.8938], ["O", 0.5754, 0.9614, 0.8649], ["Si", 0.8474, 0.9034, 0.0226], ["O", 0.9321, 0.8855, 0.3358], ["O", 0.9478, 0.9221, 0.5477], ["O", 0.5719, 0.427, 0.5429], ["O", 0.3234, 0.7252, 0.5583], ["O", 0.0817, 0.0896, 0.9651], ["Si", 0.4674, 0.3813, 0.6017], ["O", 0.4582, 0.2201, 0.1296], ["O", 0.5951, 0.6353, 0.599], ["Si", 0.8393, 0.5266, 0.8463], ["O", 0.4028, 0.3165, 0.5023], ["Si", 0.9794, 0.6906, 0.9532], ["O", 0.8916, 0.243, 0.831], ["O", 0.0335, 0.5991, 0.0445], ["N", 0.8789, 0.6449, 0.8765], ["O", 0.0909, 0.4244, 0.6072], ["O", 0.8795, 0.0035, 0.1084], ["O", 0.2473, 0.1873, 0.4], ["O", 0.088, 0.4501, 0.2225], ["Si", 0.0697, 0.8164, 0.7807], ["Si", 0.8317, 0.8115, 0.3683], ["Si", 0.3135, 0.5159, 0.7526], ["Si", 0.9879, 0.326, 0.839], ["O", 0.4931, 0.1642, 0.9124], ["Nb", 0.4809, 0.7494, 0.5739], ["O", 0.2489, 0.4087, 0.7794], ["N", 0.5072, 0.8206, 0.4483], ["O", 0.0871, 0.2758, 0.7591], ["O", 0.1127, 0.7775, 0.654], ["O", 0.8426, 0.1868, 0.3257], ["O", 0.2094, 0.3996, 0.4164], ["Si", 0.7151, 0.5404, 0.1891], ["Si", 0.0107, 0.9413, 0.4315], ["O", 0.2215, 0.5983, 0.6951], ["O", 0.2911, 0.7835, 0.7665], ["Si", 0.4458, 0.9401, 0.403], ["O", 0.7623, 0.929, 0.6726], ["O", 0.6983, 0.4298, 0.1188]]}, "run_times": ["r²SCAN and HSE06 on the channel's crystal in our DFT code (4 atoms): 11 s on 16 vCPUs (Intel Xeon).", "melt, quench and vibrations of the glass with PET-MAD, 6 runs (120 atoms): 1,281 to 1,448 s each on 4 vCPUs (Intel Xeon).", "r²SCAN relaxation of the glass in our DFT code, 6 runs (120 atoms): 197 to 695 s each on 16 vCPUs (AMD EPYC, Intel Xeon).", "levels of the glass in our DFT code, once with HSE06 and twice with dielectric-dependent PBE0, 6 runs (120 atoms): 261 to 996 s each on 16 vCPUs (AMD EPYC, Intel Xeon).", "melt and quench of the insulator on the channel with PET-MAD, 10 runs (296 atoms): 932 to 1,786 s each on 16 vCPUs (AMD EPYC, Intel Xeon).", "r²SCAN relaxation of the stack in our DFT code, 10 runs (386 atoms): 459 to 1,444 s each on 16 vCPUs (AMD EPYC, Intel Xeon)."]}